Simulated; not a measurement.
{"formula": "NiGeO3", "space_group": "Pmma", "property": "refractive index and optical absorption", "method": {"name": "r²SCAN+U by independent particles, moved to HSE06's gap, without excitons, local fields, phonons or spin–orbit coupling", "program": "dft", "known_error": "We have no test on magnets, and in our tests on 54 other crystals with direct gaps over 1.2 eV, it missed the refractive index measured below the gap by 3% on average."}, "notes": ["In a magnet one shift for all transitions is crude, and those within an ion's own shell, which colour many such crystals, are missing.", "The onsets share the error of HSE06's gap. In our tests on 44 magnetic insulators of 3d metals, HSE06 missed the measured gap, mostly an edge of absorption, by 0.7 eV on average, and was usually too wide.", "The remaining notes are on the crystal's structure and ground state.", "In our tests on oxides of divalent Mn or Ni, the gap in r²SCAN with a U was mostly too narrow, by up to 1.8 eV.", "r²SCAN+U can choose the wrong magnetic order, or give one to a crystal that really has none."], "structure": {"cell": {"a": 7.803, "b": 3.007, "c": 4.713}, "sites": [["Ni", "2a", 0, 0, 0], ["Ge", "2f", 0.25, 0.5, 0.4693], ["O", "2e", 0.25, 0, 0.6889], ["O", "4j", 0.0751, 0.5, 0.2424]], "relaxed_in": "r²SCAN+U (U = 2.4 eV on Ni)", "starting_structure": "a calculated one from the Open Quantum Materials Database"}, "values": {"refractive_index_at_long_wavelengths": 1.91, "electronic_permittivity": 3.66, "refractive_index_at_589_nm": 1.95, "refractive_index_at_589_nm_by_polarisation": {"along a": 1.93, "along b": 1.97, "along c": 1.97}, "birefringence_at_long_wavelengths": 0.045, "birefringence_at_589_nm": 0.04, "abbe_number": 30, "onset_of_direct_absorption_at_1_per_μm_eV": 3.84, "onset_above_band_gap_eV": 0.97, "onset_of_direct_absorption_at_10_per_μm_eV": 4.51, "direct_absorption_at_589_nm_per_μm": 0, "efficiency_of_an_ideal_solar_cell_0.5_μm_thick_by_direct_absorption_percent": 0.5}, "ground_state": {"method": "r²SCAN+U", "program": "dft", "energy_above_hull_meV_per_atom": 118, "magnetic_order": "antiferromagnetic"}, "notes_on_the_results": {"notes": ["Every transition is moved up by 1.05 eV, which makes the least direct gap 3.11 eV, as in HSE06. The band gap in HSE06 is 2.87 eV, and without phonons nothing is absorbed between the two.", "The transition across r²SCAN+U's least direct gap is forbidden or nearly so: its Kane energy 2|p|²/m is under 0.01 eV. The first transition at that point whose mean Kane energy is 1 eV or more lies 0.93 eV higher.", "Direct absorption that is under 1 per μm, but can still matter in a thick piece, begins at the least direct gap of 3.11 eV.", "Some polarisation reaches 1 per μm at 3.81 eV, and at 3.94 eV all of them do, a spread of 0.13 eV. By axis, it is first reached at 3.82 eV along a, 3.81 eV along b and 3.94 eV along c.", "Up to 10 eV, the mean ε₂, smoothed, has peaks of 1.4 at 4.7 eV and 2.8 at 7.5 eV.", "Sunlight (AM1.5G) offers 2.6 mA/cm² above the band gap of 2.87 eV, of which a film 500 nm thick on a mirror, with no reflection at its front, absorbs 0.2 by direct transitions. With only the radiative loss of a perfect absorber with that gap, a film's efficiency would be 0.5%.", "The remaining notes are on the crystal's structure and ground state.", "Another structure of this formula, one built by analogy with a form of MnGeO₃, in space group R-3, lies 92 meV per atom below the crystal."]}, "run_times": {"this_property": ["HSE06 single point with band energies (20 atoms, 45 k-points, bands at 4 k-points, spin-polarised): 59 s on 16 vCPUs (AMD EPYC).", "r²SCAN+U single point with independent-particle optics, 2 runs (20 atoms, 192 k-points, spin-polarised): 56 s (1 k-point for the optics, 48 empty bands) and 12 min (72 empty bands) on 16 vCPUs (AMD EPYC).", "Together these used 3.6 vCPU-hours."]}}